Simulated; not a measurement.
{"formula": "MgPt7Ge2Bi2", "space_group": "I4/mmm", "property": "plasma frequency and Fermi velocity", "method": {"name": "r²SCAN", "program": "The DFT code and BoltzTraP2 26.3.1", "known_error": "In our tests on 28 metals, its plasma frequencies missed the measured ones by 13% in the median and were mostly too high, most of all in the magnets Fe and FeSn, at 1.7 and 2.6 times the measured."}, "notes": ["BoltzTraP2 interpolated the bands from 3927 irreducible k-points. The sums over the Fermi surface are at 300 K, without spin–orbit coupling. The plasma frequency is Drude's, unscreened. All electrons are taken to have one mean free path λ, which isn't calculated. Correlations that make electrons heavier are left out."], "structure": {"cell": {"a": 3.949, "c": 30.295}, "sites": [["Mg", "2a", 0, 0, 0], ["Pt", "2b", 0, 0, 0.5], ["Pt", "4e", 0, 0, 0.304], ["Pt", "8g", 0, 0.5, 0.0666], ["Ge", "4e", 0, 0, 0.384], ["Bi", "4e", 0, 0, 0.2104]], "relaxed_in": "r²SCAN", "starting_structure": "a calculated one from the Alexandria database"}, "values": {"plasma_frequency_eV": 4.56, "rms_fermi_velocity_1e5_m_per_s": 6.18, "resistivity_times_mean_free_path_1e-16_ohm_m2": 16.3, "lowest_plasma_frequency_eV": 3.08, "highest_plasma_frequency_eV": 5.14, "resistivity_times_mean_free_path_along_best_axis_1e-16_ohm_m2": 13.1, "resistivity_times_mean_free_path_along_worst_axis_1e-16_ohm_m2": 32.4}, "ground_state": {"method": "r²SCAN", "program": "dft", "energy_above_hull_meV_per_atom": 69, "magnetic_order": "none"}, "notes_on_the_results": {"notes": ["The plasma frequency is 5.14 eV in the ab plane and 3.08 along c, with a root mean square of 4.56. On their own k-mesh, these sums have 0.41 states per eV and atom at the Fermi level.", "The resistivity times λ is 13.1 × 10⁻¹⁶ Ω m² in the ab plane and 32.4 along c, with a harmonic mean of 16.3."]}, "run_times": {"this_property": ["r²SCAN single point with band energies (12 atoms, 200 k-points, bands at 40 k-points): 27 s on 4 vCPUs (Intel Xeon).", "r²SCAN single point with band energies, 15 runs (12 atoms, 200 k-points): from 8 s (bands at 119 k-points) to 57 s (bands at 710 k-points) on 16 vCPUs, summing to 8.0 min.", "BoltzTraP2, band interpolation and Boltzmann transport, 5 runs (12 atoms): from 7 s (10 bands, 40 irreducible k-points) to 21 s (11 bands, 1,419 irreducible k-points) on 4 vCPUs (AMD EPYC), summing to 50 s.", "BoltzTraP2, band interpolation and Boltzmann transport (12 atoms, 11 bands, 3,927 irreducible k-points): 89 s on 32 vCPUs (AMD EPYC).", "Together these used 3.0 vCPU-hours."]}}